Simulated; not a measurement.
{"formula": "C14H18Cl2HgN2", "space_group": "P-4b2", "property": "electric field gradients and quadrupole couplings", "method": {"name": "r²SCAN+rVV10", "program": "dft", "known_error": "These runs use's own PAW data, which differ from the ground state's."}, "notes": ["The gradients are for atoms at rest. Vzz is the tensor's principal value of largest size. A coupling is the size of eQVzz/h, for the isotope's tabulated quadrupole moment Q (Stone, IAEA, INDC(NDS)-0833, 2021). A site's number counts its element's sites in the structure's order.", "Spin–orbit coupling is left out, which can move the gradients at and beside Hg. In our tests it moved some heavy elements' by next to nothing, and Bi's in Bi₂Se₃ by over half.", "We haven't compared a gradient at Hg with measurement, so the known error doesn't cover it.", "Our tests had no ²H, and no ¹⁴N in a molecule. Where water or a CH₃, NH₃ or NH₄ group turns, a measured coupling is an average, and can be far smaller.", "The remaining notes are on the crystal's structure and ground state.", "The gap in r²SCAN+rVV10 is typically 20 to 30% too narrow, by our tests."], "caution": "Some of these results are doubtful; see the notes after them.", "structure": {"cell": {"a": 14.021, "c": 3.855}, "sites": [["N", "4g", 0.1148, 0.6148, 0], ["H", "4g", 0.3079, 0.8079, 0], ["H", "8i", 0.0221, 0.713, 0.2074], ["H", "8i", 0.1243, 0.9215, 0.0366], ["H", "8i", 0.0986, 0.1974, 0.5991], ["H", "8i", 0.0741, 0.8708, 0.4149], ["Hg", "2c", 0, 0.5, 0], ["C", "4g", 0.2532, 0.7532, 0], ["C", "8i", 0.0944, 0.7024, 0.1144], ["C", "8i", 0.1276, 0.1378, 0.748], ["C", "8i", 0.1621, 0.7747, 0.1207], ["Cl", "4h", 0.3998, 0.8998, 0.5]], "relaxed_in": "r²SCAN+rVV10", "starting_structure": "a measured one from the Crystallography Open Database"}, "values": {"sites": {"N": {"Vzz_1e21_V_per_m2": -5.32, "asymmetry": 0.24, "isotope": "14N", "quadrupole_coupling_size_MHz": 2.63, "highest_NQR_line_MHz": 2.13}, "H1": {"Vzz_1e21_V_per_m2": 2.6, "asymmetry": 0.07, "isotope": "2H", "quadrupole_coupling_size_MHz": 0.18, "highest_NQR_line_MHz": 0.138}, "H2": {"Vzz_1e21_V_per_m2": 2.63, "asymmetry": 0.1, "isotope": "2H", "quadrupole_coupling_size_MHz": 0.181, "highest_NQR_line_MHz": 0.141}, "H3": {"Vzz_1e21_V_per_m2": 2.68, "asymmetry": 0.03, "isotope": "2H", "quadrupole_coupling_size_MHz": 0.185, "highest_NQR_line_MHz": 0.14}, "H4": {"Vzz_1e21_V_per_m2": 2.61, "asymmetry": 0.03, "isotope": "2H", "quadrupole_coupling_size_MHz": 0.181, "highest_NQR_line_MHz": 0.137}, "H5": {"Vzz_1e21_V_per_m2": 2.7, "asymmetry": 0.04, "isotope": "2H", "quadrupole_coupling_size_MHz": 0.187, "highest_NQR_line_MHz": 0.142}, "Hg": {"Vzz_1e21_V_per_m2": -28.8, "asymmetry": 0.07, "Vzz_axis": "at right angles to c (towards a neighbouring N)", "isotope": "201Hg", "quadrupole_coupling_size_MHz": 270, "highest_NQR_line_MHz": 135}, "C1": {"Vzz_1e21_V_per_m2": 4.02, "asymmetry": 0.09}, "C2": {"Vzz_1e21_V_per_m2": 2.87, "asymmetry": 0.85}, "C3": {"Vzz_1e21_V_per_m2": 0.75, "asymmetry": 0.63}, "C4": {"Vzz_1e21_V_per_m2": 3.15, "asymmetry": 0.31}, "Cl": {"Vzz_1e21_V_per_m2": -5.96, "asymmetry": 0.0, "isotope": "35Cl", "quadrupole_coupling_size_MHz": 11.8, "highest_NQR_line_MHz": 5.89}}}, "ground_state": {"method": "r²SCAN+rVV10", "program": "dft", "energy_above_hull_meV_per_atom": 165, "magnetic_order": "none"}, "notes_on_the_results": {"notes": ["Among the atoms of Hg, Vzz lies along 2 different directions.", "Where the asymmetry is near 1, Vzz's sign and axis say little."]}, "run_times": {"this_property": ["r²SCAN+rVV10 single point with electric field gradients (74 atoms, 48 k-points): 2.1 min on 4 vCPUs (Intel Xeon)."]}}